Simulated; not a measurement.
{"formula": "CaCuO2", "space_group": "P4/mmm", "property": "relaxed structure and formation energy", "method": {"name": "r²SCAN", "program": "dft", "known_error": "On oxides and halides in our tests, it missed measured formation enthalpies by 0.07 eV per atom and volumes by 1% on average. Its competing phases and elements may have used any of our builds. Put on one zero, their energies agreed within 0.13 meV per atom in nine of ten, but about one magnetic run in fifty ended in another state."}, "notes": ["The hull is built from a list of measured and predicted phases of these elements, in the same method. Most of those were relaxed by a learned potential and then loosely by DFT, which in a few left the potential's cell as it was.", "In our tests the cohesive energies of 22 transition metals missed by 0.4 eV per atom on average, and a compound carries its elements' errors in proportion.", "The formation energy is relative to fcc Ca, fcc Cu and O₂ molecules.", "Its gap is called direct or indirect in the zone of the magnetic cell, which is twice as large as the crystal's primitive cell and folds its bands.", "r²SCAN can choose the wrong magnetic order, or give one to a crystal that really has none."], "caution": "Some of these results are doubtful; see the notes after them.", "values": {"formation_energy_eV_per_atom": -2.004, "energy_above_hull_meV_per_atom": 8, "cohesive_energy_eV_per_atom": 4.92, "band_gap_eV": 0.2, "gap_is_direct": false, "least_direct_gap_eV": 1.02, "density_g_per_cm3": 4.84, "volume_Å3_per_atom": 11.64, "magnetic_order": "antiferromagnetic", "kind_of_order_is_decided_in_this_method": true, "net_moment_μB_per_formula_unit": 0.0, "dimensions_of_bonding": 3, "is_polar": false, "nearest_neighbours_Å": {"Cu–O": 1.92, "Ca–O": 2.49}, "neighbours": {"Ca": "8 O at 2.49 Å [CaO₈ cube]", "Cu": "4 O at 1.92 Å [CuO₄ square]", "O": "2 Cu at 1.92 Å (180° apart) and 4 Ca at 2.49 Å"}, "shortest_distances_of_other_pairs_Å": {"Ca–Cu": 3.14, "Ca–Ca": 3.16, "Cu–Cu": 3.16}, "lowest_mixture_of_other_formulas": [{"formula": "Ca2CuO3", "space_group": "Immm", "share_of_atoms": 0.6, "formation_energy_eV_per_atom": -2.418, "structure_is_from": "the Materials Project"}, {"formula": "CaCu3O4", "space_group": "Pm-3n", "share_of_atoms": 0.4, "formation_energy_eV_per_atom": -1.402, "structure_is_from": "the Materials Project"}], "energy_above_that_mixture_meV_per_atom": 8}, "measured": ["The measured magnetic order is antiferromagnetic (quoted by Martinelli et al., arXiv:2110.06666, 2021).", "The measured highest infrared-active phonon that isn't an LO mode is 573 cm⁻¹, at 300 K, by infrared reflectivity, on a film (Dore et al., arXiv:cond-mat/9702235, 1997).", "A real order can be non-collinear, or repeat over a longer distance than any of the few arrangements that are calculated.", "Measured: band gap 1.5 eV."], "structure": {"cell": {"a": 3.837, "c": 3.162}, "sites": [["Ca", "1a", 0, 0, 0], ["Cu", "1d", 0.5, 0.5, 0.5], ["O", "2e", 0, 0.5, 0.5]], "relaxed_in": "r²SCAN", "before_relaxation": {"source": "a guess, made by putting other elements into another crystal's structure, and relaxing or resizing it with learned potentials", "space_group": "Cmme", "cell": {"a": 7.623, "b": 7.655, "c": 3.346}, "sites": [["Ca", "4c", 0, 0, 0], ["Cu", "4f", 0.25, 0.25, 0.5], ["O", "4b", 0.25, 0, 0.5], ["O", "4g", 0, 0.25, 0.4549]]}}, "notes_on_the_results": {"notes": ["DFT reaches this structure both by itself and after a learned potential has taken the relaxation's first steps. No distortion of lower symmetry was looked for, except any that an order of spins or orbitals brings, so the crystal may be unstable against one.", "The crystal's relaxation began in space group Cmme with 8 atoms in the primitive cell, and ended within 0.03 Å of the higher symmetry of space group P4/mmm.", "Through its 8 O, Ca shares faces with 2 Ca, edges with 4 Ca and 8 Cu, and corners with 8 Ca. Through its 4 O, Cu shares edges with 8 Ca, and corners with 4 Cu (Cu–O–Cu 180°).", "Learned potentials relaxed some other structures of this formula and put them higher, and DFT didn't calculate them, so one may still be lower. The nearest are in space groups Cmcm and Cmmm, and are estimated to lie about 20 and 55 meV per atom higher.", "The relaxed crystal is itself among the listed phases, one from the Materials Project, and the Materials Project or the COD lists a sample in that entry's space group, which needn't be the relaxed crystal's.", "Without a U, the gap in r²SCAN of a compound with moments on an open d shell can be several times too narrow."]}, "run_times": {"relaxation_and_ground_state": ["The learned potential PET-MAD, first guess at the structure, which DFT may not use (8 atoms): 15 s on 4 vCPUs (AMD EPYC).", "r²SCAN single point, 18 runs: from 5 s (8 atoms, 300 k-points, light settings) to 21 s (16 atoms, 192 k-points, spin-polarised) on 4 vCPUs (AMD EPYC), summing to 3.3 min.", "r²SCAN single point, 2 runs (spin-polarised, light settings): 9 s (32 atoms, 72 k-points) and 9 s (16 atoms, 192 k-points) on 16 vCPUs (AMD EPYC).", "r²SCAN relaxation, 6 runs (spin-polarised): from 9 s (8 atoms, 384 k-points, 5 steps) to 16 s (8 atoms, 400 k-points, 6 steps) on 16 vCPUs (AMD EPYC), summing to 76 s.", "r²SCAN relaxation, 2 runs (8 atoms, 144 k-points, spin-polarised, 5 steps): 14 to 17 s each on 4 vCPUs (AMD EPYC).", "r²SCAN single point with band energies (8 atoms, 384 k-points, bands at 147 k-points, spin-polarised): 8 s on 16 vCPUs (AMD EPYC).", "r²SCAN single point with band energies (8 atoms, 384 k-points, bands at 39 k-points, spin-polarised): 12 s on 4 vCPUs (AMD EPYC).", "Together these used 44 vCPU-minutes."]}}